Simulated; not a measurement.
{"formula": "ThSi", "space_group": "Pnma", "property": "phonon-limited electrical resistivity", "method": {"name": "Harmonic phonons and their coupling to the electrons by linear response in PBEsol, with spin–orbit coupling, and then the Boltzmann equation, whose result our own script scales to the converged plasma energy", "program": "dft", "known_error": "In our tests on 16 heavy metals it gave 0.6 to 1.3 times the measured resistivities, and typically 0.85 times."}, "notes": ["The mesh of phonons stands for a supercell 11 Å wide. The electrons' smearing of 0.4 eV, with which the phonons were calculated, can hide a weak charge-density wave. For the sums over the Fermi surface, the phonons and their coupling were interpolated onto a much denser mesh.", "The resistivity that is given without an axis is the inverse of the conductivity's mean over directions, the mean free path is a mean too, and the plasma energy a root mean square.", "The mean free path isn't scaled to the converged plasma energy, and its convergence with the mesh for the Fermi surface wasn't checked. With an eighth of the points on the mesh for the Fermi surface, the resistivity comes out within 1%, and the wire's differs by under 1%. The full mesh's density of states is within 3% of the converged one. The phonons' own mesh wasn't refined. At q = (0.5, 0, 0), q = (0.5, 0, 0.5), q = (0.5, 0.5, 0) and q = (0.5, 0.5, 0.5) in the reciprocal axes of the cell that is given, where a distortion would double the primitive cell, the phonons are merely interpolated, so an instability there could be missed.", "In our tests on 19 superconductors, which were without spin–orbit coupling, λ in PBEsol missed the value inferred from experiment by a factor of 1.4 on average.", "It's in PBEsol since we don't run r²SCAN's linear response with spin–orbit coupling."], "caution": "Some of these results are doubtful; see the notes after them.", "values": {"resistivity_300K_microohm_cm": 75, "resistivity_by_axis_300K_microohm_cm": {"a": 99, "b": 72, "c": 62}, "resistivity_rise_300K_percent_per_K": 0.37, "resistivity_77K_microohm_cm": 11, "resistivity_of_8nm_wire_along_best_of_three_axes_300K_microohm_cm": 86, "current_weighted_mean_free_path_300K_nm": 3.7, "drude_lifetime_300K_fs": 11, "electronic_thermal_conductivity_by_wiedemann_franz_300K_W_per_m_K": 9.8, "plasma_energy_eV": 2.5, "plasma_energy_by_axis_eV": {"a": 2.1, "b": 2.5, "c": 2.7}, "root_mean_square_fermi_speed_1e6_m_per_s": 0.28, "states_of_both_spins_at_fermi_level_per_eV_per_atom": 0.69, "electron_phonon_coupling_lambda": 0.44, "transport_electron_phonon_coupling": 0.43, "phonon_energy_below_which_half_of_the_transport_coupling_lies_meV": 12, "phonon_energy_below_which_half_of_the_resistivity_at_77K_lies_meV": 11}, "structure": {"cell": {"a": 7.99, "b": 4.127, "c": 5.917}, "sites": [["Th", "4c", 0.18, 0.25, 0.1236], ["Si", "4c", 0.0379, 0.25, 0.6262]], "relaxed_in": "r²SCAN", "starting_structure": "a measured one from the Crystallography Open Database"}, "ground_state": {"method": "r²SCAN", "program": "dft", "energy_above_hull_meV_per_atom": 0, "magnetic_order": "none"}, "notes_on_the_results": {"notes": ["The values aren't for the structure given, but for the one to which it relaxes again in PBEsol without spin–orbit coupling, where its volume is 3.5% smaller.", "In μΩ cm, the resistivity is 1207 times the transport coupling, λ_tr, over the square of the plasma energy in eV, times 0.94 for how fully 300 K excites the phonons, and times 0.93 for the rest: the current favours the states that scatter least, and the bands change within kT of the Fermi level. The rise with temperature and the value at 77 K are by Ziman's formula, which at 77 K lay 10 to 80% above the full Boltzmann equation in our tests.", "The wire is a square one along c, the best of three directions at right angles, whose walls scatter every electron diffusely. Wires in other directions may differ: in our two tests on cubic metals, they gave up to 7% more in NiAl, and about twice as much in ReO₃.", "The remaining notes are on the crystal's structure and ground state.", "Only estimates put some other structures of this formula higher, so one may still be lower. They rest partly on a stored DFT result in the DFT code's r²SCAN, and partly on a structure that a learned potential relaxed, and DFT didn't."]}, "run_times": {"this_property": ["PBEsol single point, 2 runs (8 atoms): 6 s (48 k-points) and 24 s (490 k-points) on 4 vCPUs (Intel Xeon).", "PBEsol relaxation (8 atoms, 200 k-points, 5 steps): 20 s on 4 vCPUs (Intel Xeon).", "PBEsol+SOC DFPT electron–phonon coupling with its ground state, Boltzmann resistivity and Eliashberg equations (8 atoms, 216 k-points, 8-point q-mesh, 4,096-point fine k- and q-mesh): 3.0 h on 60 vCPUs (Intel Xeon).", "Together these used 179 vCPU-hours."]}}